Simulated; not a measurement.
{"formula": "GaP", "space_group": "F-43m", "property": "piezoelectric response", "method": {"name": "r²SCAN, from the Berry phases and stresses of strained cells, the Born charges and the vibrations at Γ, at 0 K", "program": "dft", "known_error": "In our tests of r²SCAN on three crystals like wurtzite, d₃₃ was 2 to 20% from the measured one, and a soft crystal's coefficients, or those whose electrons' and atoms' parts largely cancel, can be much further off."}, "notes": ["The coefficients are the independent ones of one domain, in Voigt's notation, with x along a and y in the plane of a and b. e is for a held strain, and d for a free crystal.", "The remaining notes are on the crystal's structure and ground state.", "The gap in r²SCAN is typically 20 to 30% too narrow, by our tests."], "caution": "Some of these results are doubtful; see the notes after them.", "structure": {"cell": {"a": 5.451}, "sites": [["Ga", "4a", 0, 0, 0], ["P", "4c", 0.25, 0.25, 0.25]], "relaxed_in": "r²SCAN", "starting_structure": "a measured one from the Crystallography Open Database"}, "values": {"largest_longitudinal_e_C_per_m2": 0.17, "largest_longitudinal_d_pC_per_N": 1.1, "largest_shear_d_pC_per_N": 2.0, "size_of_hydrostatic_d_pC_per_N": 0.0, "largest_longitudinal_g_mV_m_per_N": 11.3, "largest_thickness_coupling_k2_percent": 0.1, "largest_shear_thickness_coupling_k2_percent": 0.3, "largest_clamped_film_e31f_C_per_m2": 0.14, "largest_harvesting_figure_GPa": 0.2, "e_C_per_m2": {"e14": -0.14}, "d_pC_per_N": {"d14": -2.0}, "elastic_constants_GPa": {"C11": 143, "C12": 60.9, "C44": 73.2}}, "measured": ["Measured: C11 140.5 GPa (298 K).", "Measured: C11 140.5 GPa (zinc blende, 300 K).", "Measured: C11 141.2 GPa (zincblende, single crystal, 300 K, n-type, 1-8e16 cm-3).", "Measured: C12 62 GPa.", "Measured: C12 62.03 GPa (zinc blende, 300 K).", "Measured: C12 62.53 GPa (single crystal, 300 K).", "Measured: C44 70.47 GPa (zincblende, single crystal, 300 K, n-type, 1-8e16 cm-3).", "Measured: C44 70.47 GPa (single crystal, 300 K).", "Measured: C44 70.3 GPa (quoted from Yogurtcu et al. 1981).", "Measured: piezoelectric coefficient e14 -0.1 C/m² (cubic).", "Measured: piezoelectric coefficient e14 -0.1 C/m² (single crystal, approximate, indirect measurement via resonance model, electro-optic acoustic resonance)."], "ground_state": {"method": "r²SCAN", "program": "dft", "energy_above_hull_meV_per_atom": 0, "magnetic_order": "none"}, "notes_on_the_results": {"notes": ["The longitudinal e is largest in size along [111], at −0.17 C/m². Of that, −0.88 comes from the electrons with the atoms held, and +0.71 from the atoms' shifts, which follow the vibration at 360 cm⁻¹ (69% P and 31% Ga, by kinetic energy).", "A plate's most nearly longitudinal thickness vibration has a coupling k² of up to 0.1%, with the plate's normal along [111]. Along it, the static permittivity with the cell held is 11.4, and the stiffness against stretching is 186 GPa. A shear thickness vibration's k² is up to 0.3%, with the normal along [110].", "In a film that its substrate holds in the plane, the transverse coefficient e₃₁,f, which is the charge on its faces for a stretch in the plane, is up to 0.14 C/m² in size, with the film's normal along [001]. The harvesting figure e₃₁,f²/ε is up to 0.2 GPa, with the normal along [001], where the film's relative permittivity is 11.4.", "In size, the largest longitudinal d is 1.1 pC/N, along [111]. The largest voltage coefficient g of a plate with electrodes on its faces, which is d over the free crystal's permittivity, both along its normal, is 11.3 mV m/N, along [111]. The largest shear coefficient of any cut is 2.0 pC/N in size, with the field along [001], and the shear in the plane normal to the field. The crystal isn't polar, so an equal pressure on all sides gives no polarisation.", "The electrons' and the atoms' parts largely cancel, so e and the figures that follow from it are rough."]}, "run_times": {"this_property": ["r²SCAN DFPT Γ-point phonons, permittivity and Born charges with their ground state (2 atoms, 7×7×7 k-mesh, 8×8×8 k-mesh for the field's response in a reduced basis): 32 s on 4 vCPUs (Intel Xeon).", "r²SCAN single point with Berry-phase polarisation, 3 runs (2 atoms, 7×7×7 k-mesh): 2 to 5 s each on 4 vCPUs (AMD EPYC), summing to 11 s.", "Together these used 2.9 vCPU-minutes."]}}